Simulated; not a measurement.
{"formula": "LiAlB2O5", "space_group": "C2/c", "property": "infrared spectrum", "method": {"name": "r²SCAN, from the harmonic vibrations at Γ and the Born charges", "program": "dft", "known_error": "In our tests of r²SCAN on 200 measured infrared and Raman lines of 41 crystals, half of the frequencies were within 1.6% and nine in ten within 7%, soft ones worst, but no intensity was compared with a measurement."}, "notes": ["By symmetry, the optical modes are 26Ag + 28Bg, seen in Raman spectra alone; and 25Au + 26Bu, seen in infrared spectra alone.", "Only a few kinds of bond are examined in naming a mode's motion, so it may also stretch others.", "The lines are at their harmonic, transverse frequencies. Stability away from Γ wasn't calculated. Intensities are areas, averaged over directions and for a mole of the formula as it's written. A relative one has the largest as 100, and is null where symmetry forbids the line. Brackets give the direction of the field that is absorbed. Only the main shares of the kinetic energy are given.", "The remaining notes are on the crystal's structure and ground state.", "The gap in r²SCAN is typically 20 to 30% too narrow, by our tests."], "values": {"infrared_active_lines": 51, "strongest_line_cm-1": 1414, "its_intensity_km_per_mol": 1843, "total_intensity_km_per_mol": 6837, "highest_polar_longitudinal_frequency_cm-1": 1563, "lines": [{"frequency_cm-1": 91, "symmetry": "Bg", "relative_intensity": null, "raman_active": true, "kinetic_energy": "O 57%, Al 25%, B 16%", "motion": "shifts B₂O₅ groups"}, {"frequency_cm-1": 93, "symmetry": "Bu (⊥ b)", "relative_intensity": 0, "raman_active": false, "kinetic_energy": "O 84%", "motion": "turns B₂O₅ groups"}, {"frequency_cm-1": 97, "symmetry": "Ag", "relative_intensity": null, "raman_active": true, "kinetic_energy": "O 56%, Al 23%, B 17%", "motion": "shifts B₂O₅ groups"}, {"frequency_cm-1": 107, "symmetry": "Ag", "relative_intensity": null, "raman_active": true, "kinetic_energy": "O 72%"}, {"frequency_cm-1": 119, "symmetry": "Bg", "relative_intensity": null, "raman_active": true, "kinetic_energy": "O 71%, B 18%", "motion": "shifts B₂O₅ groups"}, {"frequency_cm-1": 121, "symmetry": "Au (∥ b)", "relative_intensity": 0, "raman_active": false, "kinetic_energy": "O 81%"}, {"frequency_cm-1": 122, "symmetry": "Bu (⊥ b)", "relative_intensity": 0, "raman_active": false, "kinetic_energy": "O 82%", "motion": "bends B₂O₅ groups"}, {"frequency_cm-1": 124, "symmetry": "Ag", "relative_intensity": null, "raman_active": true, "kinetic_energy": "O 64%, B 18%", "motion": "shifts B₂O₅ groups"}, {"frequency_cm-1": 133, "symmetry": "Bg", "relative_intensity": null, "raman_active": true, "kinetic_energy": "O 96%", "motion": "bends B₂O₅ groups"}, {"frequency_cm-1": 139, "symmetry": "Ag", "relative_intensity": null, "raman_active": true, "kinetic_energy": "O 79%"}, {"frequency_cm-1": 153, "symmetry": "Au (∥ b)", "relative_intensity": 0, "raman_active": false, "kinetic_energy": "O 79%"}, {"frequency_cm-1": 158, "symmetry": "Bg", "relative_intensity": null, "raman_active": true, "kinetic_energy": "O 81%"}, {"frequency_cm-1": 167, "symmetry": "Au (∥ b)", "relative_intensity": 0, "raman_active": false, "kinetic_energy": "O 90%", "motion": "bends B₂O₅ groups"}, {"frequency_cm-1": 179, "symmetry": "Bg", "relative_intensity": null, "raman_active": true, "kinetic_energy": "O 77%", "motion": "turns B₂O₅ groups"}, {"frequency_cm-1": 194, "symmetry": "Au (∥ b)", "relative_intensity": 0, "raman_active": false, "kinetic_energy": "O 83%", "motion": "turns B₂O₅ groups"}, {"frequency_cm-1": 198, "symmetry": "Bg", "relative_intensity": null, "raman_active": true, "kinetic_energy": "O 82%", "motion": "turns B₂O₅ groups"}, {"frequency_cm-1": 200, "symmetry": "Ag", "relative_intensity": null, "raman_active": true, "kinetic_energy": "O 71%, Li 19%"}, {"frequency_cm-1": 204, "symmetry": "Bu (⊥ b)", "relative_intensity": 0, "raman_active": false, "kinetic_energy": "O 84%"}, {"frequency_cm-1": 210, "symmetry": "Bu (⊥ b)", "relative_intensity": 1, "raman_active": false, "kinetic_energy": "O 68%, Li 20%"}, {"frequency_cm-1": 211, "symmetry": "Ag", "relative_intensity": null, "raman_active": true, "kinetic_energy": "O 71%, Al 17%", "motion": "turns B₂O₅ groups"}, {"frequency_cm-1": 222, "symmetry": "Bg", "relative_intensity": null, "raman_active": true, "kinetic_energy": "O 71%"}, {"frequency_cm-1": 228, "symmetry": "Au (∥ b)", "relative_intensity": 0, "raman_active": false, "kinetic_energy": "O 80%", "motion": "turns B₂O₅ groups"}, {"frequency_cm-1": 229, "symmetry": "Bu (⊥ b)", "relative_intensity": 0, "raman_active": false, "kinetic_energy": "O 90%"}, {"frequency_cm-1": 250, "symmetry": "Au (∥ b)", "relative_intensity": 1, "raman_active": false, "kinetic_energy": "O 75%"}, {"frequency_cm-1": 251, "symmetry": "Ag", "relative_intensity": null, "raman_active": true, "kinetic_energy": "O 87%", "motion": "bends B₂O₅ groups"}, {"frequency_cm-1": 260, "symmetry": "Bu (⊥ b)", "relative_intensity": 0, "raman_active": false, "kinetic_energy": "O 52%, Li 23%, Al 23%"}, {"frequency_cm-1": 260, "symmetry": "Bg", "relative_intensity": null, "raman_active": true, "kinetic_energy": "Li 60%, O 32%"}, {"frequency_cm-1": 270, "symmetry": "Au (∥ b)", "relative_intensity": 1, "raman_active": false, "kinetic_energy": "Li 68%, O 18%"}, {"frequency_cm-1": 281, "symmetry": "Ag", "relative_intensity": null, "raman_active": true, "kinetic_energy": "Li 61%, O 36%"}, {"frequency_cm-1": 285, "symmetry": "Au (∥ b)", "relative_intensity": 0, "raman_active": false, "kinetic_energy": "O 46%, Li 37%"}, {"frequency_cm-1": 286, "symmetry": "Bu (⊥ b)", "relative_intensity": 0, "raman_active": false, "kinetic_energy": "Li 48%, O 36%"}, {"frequency_cm-1": 296, "symmetry": "Bg", "relative_intensity": null, "raman_active": true, "kinetic_energy": "Li 66%, O 25%"}, {"frequency_cm-1": 300, "symmetry": "Ag", "relative_intensity": null, "raman_active": true, "kinetic_energy": "O 81%"}, {"frequency_cm-1": 305, "symmetry": "Bu (⊥ b)", "relative_intensity": 8, "raman_active": false, "kinetic_energy": "Li 66%, O 27%"}, {"frequency_cm-1": 325, "symmetry": "Ag", "relative_intensity": null, "raman_active": true, "kinetic_energy": "Li 66%, O 27%"}, {"frequency_cm-1": 327, "symmetry": "Au (∥ b)", "relative_intensity": 7, "raman_active": false, "kinetic_energy": "O 44%, Li 37%"}, {"frequency_cm-1": 337, "symmetry": "Bg", "relative_intensity": null, "raman_active": true, "kinetic_energy": "O 46%, Li 27%, Al 19%"}, {"frequency_cm-1": 359, "symmetry": "Bu (⊥ b)", "relative_intensity": 3, "raman_active": false, "kinetic_energy": "O 64%", "motion": "bends B₂O₅ groups"}, {"frequency_cm-1": 360, "symmetry": "Ag", "relative_intensity": null, "raman_active": true, "kinetic_energy": "O 68%", "motion": "bends B₂O₅ groups"}, {"frequency_cm-1": 383, "symmetry": "Bg", "relative_intensity": null, "raman_active": true, "kinetic_energy": "O 45%, Al 28%, Li 24%"}, {"frequency_cm-1": 394, "symmetry": "Ag", "relative_intensity": null, "raman_active": true, "kinetic_energy": "O 44%, Al 42%"}, {"frequency_cm-1": 398, "symmetry": "Bu (⊥ b)", "relative_intensity": 1, "raman_active": false, "kinetic_energy": "O 38%, Al 33%, Li 21%"}, {"frequency_cm-1": 399, "symmetry": "Au (∥ b)", "relative_intensity": 2, "raman_active": false, "kinetic_energy": "O 45%, Al 32%, Li 18%"}, {"frequency_cm-1": 418, "symmetry": "Bg", "relative_intensity": null, "raman_active": true, "kinetic_energy": "O 72%", "motion": "bends B₂O₅ groups"}, {"frequency_cm-1": 434, "symmetry": "Bu (⊥ b)", "relative_intensity": 2, "raman_active": false, "kinetic_energy": "Li 54%, O 35%"}, {"frequency_cm-1": 434, "symmetry": "Au (∥ b)", "relative_intensity": 0, "raman_active": false, "kinetic_energy": "O 78%", "motion": "bends B₂O₅ groups"}, {"frequency_cm-1": 446, "symmetry": "Bg", "relative_intensity": null, "raman_active": true, "kinetic_energy": "Li 42%, O 33%, Al 17%"}, {"frequency_cm-1": 458, "symmetry": "Au (∥ b)", "relative_intensity": 4, "raman_active": false, "kinetic_energy": "Al 47%, O 43%"}, {"frequency_cm-1": 469, "symmetry": "Ag", "relative_intensity": null, "raman_active": true, "kinetic_energy": "O 68%, Al 19%", "motion": "bends B₂O₅ groups"}, {"frequency_cm-1": 471, "symmetry": "Bu (⊥ b)", "relative_intensity": 10, "raman_active": false, "kinetic_energy": "O 47%, Li 26%, Al 22%"}, {"frequency_cm-1": 501, "symmetry": "Bg", "relative_intensity": null, "raman_active": true, "kinetic_energy": "Li 38%, O 33%, Al 25%"}, {"frequency_cm-1": 524, "symmetry": "Bu (⊥ b)", "relative_intensity": 2, "raman_active": false, "kinetic_energy": "O 55%, Li 22%, Al 16%"}, {"frequency_cm-1": 528, "symmetry": "Ag", "relative_intensity": null, "raman_active": true, "kinetic_energy": "O 64%, Al 25%"}, {"frequency_cm-1": 530, "symmetry": "Bg", "relative_intensity": null, "raman_active": true, "kinetic_energy": "O 49%, Al 30%, Li 15%"}, {"frequency_cm-1": 546, "symmetry": "Au (∥ b)", "relative_intensity": 1, "raman_active": false, "kinetic_energy": "O 57%, Al 33%"}, {"frequency_cm-1": 563, "symmetry": "Bu (⊥ b)", "relative_intensity": 13, "raman_active": false, "kinetic_energy": "Li 80%, O 16%"}, {"frequency_cm-1": 575, "symmetry": "Bg", "relative_intensity": null, "raman_active": true, "kinetic_energy": "Li 71%"}, {"frequency_cm-1": 640, "symmetry": "Bg", "relative_intensity": null, "raman_active": true, "kinetic_energy": "O 74%"}, {"frequency_cm-1": 646, "symmetry": "Au (∥ b)", "relative_intensity": 1, "raman_active": false, "kinetic_energy": "O 76%", "motion": "bends B₂O₅ groups"}, {"frequency_cm-1": 661, "symmetry": "Bg", "relative_intensity": null, "raman_active": true, "kinetic_energy": "B 81%, O 17%", "motion": "bends B₂O₅ groups"}, {"frequency_cm-1": 667, "symmetry": "Ag", "relative_intensity": null, "raman_active": true, "kinetic_energy": "B 81%, O 17%", "motion": "bends B₂O₅ groups"}, {"frequency_cm-1": 674, "symmetry": "Bu (⊥ b)", "relative_intensity": 1, "raman_active": false, "kinetic_energy": "B 56%, O 32%", "motion": "bends B₂O₅ groups"}, {"frequency_cm-1": 682, "symmetry": "Bu (⊥ b)", "relative_intensity": 2, "raman_active": false, "kinetic_energy": "B 73%, O 26%", "motion": "bends B₂O₅ groups"}, {"frequency_cm-1": 682, "symmetry": "Au (∥ b)", "relative_intensity": 2, "raman_active": false, "kinetic_energy": "B 71%, O 24%", "motion": "bends B₂O₅ groups"}, {"frequency_cm-1": 687, "symmetry": "Au (∥ b)", "relative_intensity": 8, "raman_active": false, "kinetic_energy": "B 60%, O 30%", "motion": "bends B₂O₅ groups"}, {"frequency_cm-1": 695, "symmetry": "Ag", "relative_intensity": null, "raman_active": true, "kinetic_energy": "O 59%, Al 29%", "motion": "stretches Al–O"}, {"frequency_cm-1": 700, "symmetry": "Bg", "relative_intensity": null, "raman_active": true, "kinetic_energy": "O 55%, Al 31%", "motion": "stretches Al–O"}, {"frequency_cm-1": 707, "symmetry": "Bu (⊥ b)", "relative_intensity": 8, "raman_active": false, "kinetic_energy": "O 55%, B 28%, Al 16%", "motion": "bends B₂O₅ groups"}, {"frequency_cm-1": 709, "symmetry": "Au (∥ b)", "relative_intensity": 1, "raman_active": false, "kinetic_energy": "O 45%, B 32%, Al 22%", "motion": "bends B₂O₅ groups"}, {"frequency_cm-1": 712, "symmetry": "Ag", "relative_intensity": null, "raman_active": true, "kinetic_energy": "O 82%", "motion": "bends B₂O₅ groups"}, {"frequency_cm-1": 714, "symmetry": "Bu (⊥ b)", "relative_intensity": 13, "raman_active": false, "kinetic_energy": "O 66%, Al 19%", "motion": "bends B₂O₅ groups"}, {"frequency_cm-1": 720, "symmetry": "Ag", "relative_intensity": null, "raman_active": true, "kinetic_energy": "B 55%, O 36%", "motion": "bends B₂O₅ groups"}, {"frequency_cm-1": 728, "symmetry": "Bg", "relative_intensity": null, "raman_active": true, "kinetic_energy": "B 64%, O 35%", "motion": "bends B₂O₅ groups"}, {"frequency_cm-1": 735, "symmetry": "Au (∥ b)", "relative_intensity": 6, "raman_active": false, "kinetic_energy": "O 75%, Al 21%", "motion": "stretches Al–O"}, {"frequency_cm-1": 739, "symmetry": "Bg", "relative_intensity": null, "raman_active": true, "kinetic_energy": "O 71%, Al 15%", "motion": "bends B₂O₅ groups"}, {"frequency_cm-1": 741, "symmetry": "Bu (⊥ b)", "relative_intensity": 9, "raman_active": false, "kinetic_energy": "O 57%, Al 33%", "motion": "stretches Al–O"}, {"frequency_cm-1": 757, "symmetry": "Ag", "relative_intensity": null, "raman_active": true, "kinetic_energy": "O 49%, Al 30%, B 20%", "motion": "stretches Al–O"}, {"frequency_cm-1": 782, "symmetry": "Bg", "relative_intensity": null, "raman_active": true, "kinetic_energy": "O 77%", "motion": "bends B₂O₅ groups"}, {"frequency_cm-1": 784, "symmetry": "Au (∥ b)", "relative_intensity": 6, "raman_active": false, "kinetic_energy": "O 82%", "motion": "bends B₂O₅ groups"}, {"frequency_cm-1": 805, "symmetry": "Ag", "relative_intensity": null, "raman_active": true, "kinetic_energy": "O 67%, Al 24%", "motion": "bends B₂O₅ groups"}, {"frequency_cm-1": 806, "symmetry": "Bu (⊥ b)", "relative_intensity": 12, "raman_active": false, "kinetic_energy": "O 69%, Al 22%", "motion": "bends B₂O₅ groups"}, {"frequency_cm-1": 911, "symmetry": "Ag", "relative_intensity": null, "raman_active": true, "kinetic_energy": "O 81%, B 19%", "motion": "stretches B–O symmetrically"}, {"frequency_cm-1": 913, "symmetry": "Bu (⊥ b)", "relative_intensity": 2, "raman_active": false, "kinetic_energy": "O 79%, B 20%", "motion": "stretches B–O symmetrically"}, {"frequency_cm-1": 957, "symmetry": "Bg", "relative_intensity": null, "raman_active": true, "kinetic_energy": "O 65%, B 19%, Al 16%", "motion": "stretches B–O symmetrically"}, {"frequency_cm-1": 960, "symmetry": "Au (∥ b)", "relative_intensity": 2, "raman_active": false, "kinetic_energy": "O 69%, B 16%", "motion": "stretches B–O symmetrically"}, {"frequency_cm-1": 1085, "symmetry": "Bg", "relative_intensity": null, "raman_active": true, "kinetic_energy": "O 95%", "motion": "stretches B–O"}, {"frequency_cm-1": 1088, "symmetry": "Ag", "relative_intensity": null, "raman_active": true, "kinetic_energy": "O 95%", "motion": "stretches B–O"}, {"frequency_cm-1": 1088, "symmetry": "Bu (⊥ b)", "relative_intensity": 3, "raman_active": false, "kinetic_energy": "O 94%", "motion": "stretches B–O"}, {"frequency_cm-1": 1090, "symmetry": "Au (∥ b)", "relative_intensity": 2, "raman_active": false, "kinetic_energy": "O 93%", "motion": "stretches B–O"}, {"frequency_cm-1": 1190, "symmetry": "Ag", "relative_intensity": null, "raman_active": true, "kinetic_energy": "B 61%, O 39%", "motion": "stretches B–O"}, {"frequency_cm-1": 1191, "symmetry": "Bg", "relative_intensity": null, "raman_active": true, "kinetic_energy": "B 61%, O 39%", "motion": "stretches B–O"}, {"frequency_cm-1": 1205, "symmetry": "Bu (⊥ b)", "relative_intensity": 47, "raman_active": false, "kinetic_energy": "B 61%, O 38%", "motion": "stretches B–O"}, {"frequency_cm-1": 1206, "symmetry": "Au (∥ b)", "relative_intensity": 50, "raman_active": false, "kinetic_energy": "B 61%, O 39%", "motion": "stretches B–O"}, {"frequency_cm-1": 1320, "symmetry": "Au (∥ b)", "relative_intensity": 0, "raman_active": false, "kinetic_energy": "B 66%, O 34%", "motion": "stretches B–O symmetrically"}, {"frequency_cm-1": 1327, "symmetry": "Bu (⊥ b)", "relative_intensity": 7, "raman_active": false, "kinetic_energy": "B 65%, O 35%", "motion": "stretches B–O symmetrically"}, {"frequency_cm-1": 1345, "symmetry": "Bg", "relative_intensity": null, "raman_active": true, "kinetic_energy": "B 65%, O 34%", "motion": "stretches B–O symmetrically"}, {"frequency_cm-1": 1355, "symmetry": "Ag", "relative_intensity": null, "raman_active": true, "kinetic_energy": "B 65%, O 34%", "motion": "stretches B–O symmetrically"}, {"frequency_cm-1": 1395, "symmetry": "Bu (⊥ b)", "relative_intensity": 11, "raman_active": false, "kinetic_energy": "B 72%, O 28%", "motion": "stretches B–O antisymmetrically"}, {"frequency_cm-1": 1403, "symmetry": "Au (∥ b)", "relative_intensity": 16, "raman_active": false, "kinetic_energy": "B 72%, O 28%", "motion": "stretches B–O antisymmetrically"}, {"frequency_cm-1": 1408, "symmetry": "Bg", "relative_intensity": null, "raman_active": true, "kinetic_energy": "B 72%, O 28%", "motion": "stretches B–O antisymmetrically"}, {"frequency_cm-1": 1412, "symmetry": "Ag", "relative_intensity": null, "raman_active": true, "kinetic_energy": "B 73%, O 27%", "motion": "stretches B–O antisymmetrically"}, {"frequency_cm-1": 1414, "symmetry": "Bu (⊥ b)", "relative_intensity": 100, "raman_active": false, "kinetic_energy": "B 75%, O 24%", "motion": "stretches B–O antisymmetrically"}, {"frequency_cm-1": 1423, "symmetry": "Ag", "relative_intensity": null, "raman_active": true, "kinetic_energy": "B 75%, O 25%", "motion": "stretches B–O antisymmetrically"}, {"frequency_cm-1": 1524, "symmetry": "Bg", "relative_intensity": null, "raman_active": true, "kinetic_energy": "B 70%, O 30%", "motion": "stretches B–O antisymmetrically"}, {"frequency_cm-1": 1533, "symmetry": "Au (∥ b)", "relative_intensity": 2, "raman_active": false, "kinetic_energy": "B 71%, O 28%", "motion": "stretches B–O antisymmetrically"}]}, "structure": {"cell": {"a": 9.903, "b": 10.067, "c": 9.334, "beta": 120.03}, "sites": [["Li", "4e", 0, 0.1201, 0.25], ["Li", "4e", 0, 0.6634, 0.25], ["Al", "8f", 0.1956, 0.3472, 0.1515], ["B", "8f", 0.0671, 0.1695, 0.5274], ["B", "8f", 0.2316, 0.4923, 0.9056], ["O", "8f", 0.0576, 0.2219, 0.1085], ["O", "8f", 0.1194, 0.2051, 0.686], ["O", "8f", 0.1409, 0.0707, 0.4827], ["O", "8f", 0.1569, 0.4832, 0.242], ["O", "8f", 0.1863, 0.3905, 0.9669]], "relaxed_in": "r²SCAN", "starting_structure": "a calculated one from the Materials Project"}, "ground_state": {"method": "r²SCAN", "program": "dft", "energy_above_hull_meV_per_atom": 18, "magnetic_order": "none"}, "notes_on_the_results": {"notes": ["The Born charges, as means over directions and each element's atoms, are 1.06 for Li, 2.74 for Al, 2.06 for B and −1.59 for O. A line's dipole needn't follow from the mean Born charges, since their principal values run from 0.74 to 2.98 for B and from −2.69 to −0.63 for O."]}, "run_times": {"this_property": ["r²SCAN DFPT Γ-point phonons, permittivity and Born charges with their ground state (36 atoms, 32 k-points, further k-points of its own for the field's response): 65 s on 16 vCPUs (AMD EPYC)."]}}